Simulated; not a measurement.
{"formula": "V12MoGe3", "space_group": "Pmmm", "property": "electric field gradients and quadrupole couplings", "method": {"name": "r²SCAN", "program": "dft", "known_error": "In our tests on 74 crystals, 83 quadrupole couplings of various elements lay typically 10% from the measured ones, and within 25% four times in five, though small ones can be far off."}, "notes": ["The gradients are for atoms at rest. Vzz is the tensor's principal value of largest size. A coupling is the size of eQVzz/h, for the isotope's tabulated quadrupole moment Q (Stone, IAEA, INDC(NDS)-0833, 2021). A site's number counts its element's sites in the structure's order."], "caution": "Some of these results are doubtful; see the notes after them.", "structure": {"cell": {"a": 4.737, "b": 4.777, "c": 9.501}, "sites": [["V", "2i", 0.2523, 0, 0], ["V", "2j", 0.2549, 0, 0.5], ["V", "2r", 0, 0.5, 0.1235], ["V", "2r", 0, 0.5, 0.3732], ["V", "4v", 0.5, 0.2538, 0.2516], ["Mo", "1f", 0.5, 0.5, 0], ["Ge", "1h", 0.5, 0.5, 0.5], ["Ge", "2q", 0, 0, 0.2517]], "relaxed_in": "r²SCAN", "starting_structure": "a calculated one from the Alexandria database"}, "values": {"sites": {"V1": {"Vzz_1e21_V_per_m2": -3.6, "asymmetry": 0.42, "Vzz_axis": "along b", "isotope": "51V", "quadrupole_coupling_size_MHz": 4.53, "highest_NQR_line_MHz": 0.953}, "V2": {"Vzz_1e21_V_per_m2": 2.17, "asymmetry": 0.03, "Vzz_axis": "along a (towards a neighbouring V)", "isotope": "51V", "quadrupole_coupling_size_MHz": 2.73, "highest_NQR_line_MHz": 0.586}, "V3": {"Vzz_1e21_V_per_m2": -3.7, "asymmetry": 0.43, "Vzz_axis": "along a", "isotope": "51V", "quadrupole_coupling_size_MHz": 4.66, "highest_NQR_line_MHz": 0.979}, "V4": {"Vzz_1e21_V_per_m2": -0.92, "asymmetry": 0.76, "Vzz_axis": "along a", "isotope": "51V", "quadrupole_coupling_size_MHz": 1.16, "highest_NQR_line_MHz": 0.233}, "V5": {"Vzz_1e21_V_per_m2": -1.98, "asymmetry": 0.31, "Vzz_axis": "at 85° to its shortest bond (to V)", "isotope": "51V", "quadrupole_coupling_size_MHz": 2.49, "highest_NQR_line_MHz": 0.529}, "Mo": {"Vzz_1e21_V_per_m2": -3.88, "asymmetry": 0.75, "isotope": "95Mo", "quadrupole_coupling_size_MHz": 2.06, "highest_NQR_line_MHz": 0.569}, "Ge1": {"Vzz_1e21_V_per_m2": -0.78, "asymmetry": 0.36, "isotope": "73Ge", "quadrupole_coupling_size_MHz": 3.72, "highest_NQR_line_MHz": 0.613}, "Ge2": {"Vzz_1e21_V_per_m2": 0.38, "asymmetry": 0.98, "isotope": "73Ge", "quadrupole_coupling_size_MHz": 1.78, "highest_NQR_line_MHz": 0.273}}}, "ground_state": {"method": "r²SCAN", "program": "dft", "energy_above_hull_meV_per_atom": 16, "magnetic_order": "none"}, "notes_on_the_results": {"notes": ["By Löwdin's projections, V1's d orbitals hold 4.01 electrons, and dxy + dx²−y² − (dxz + dyz)/2 − dz² is +0.03, with z along the axis of Vzz; V2's d orbitals hold 4.05 electrons, and dxy + dx²−y² − (dxz + dyz)/2 − dz² is −0.14, with z along the axis of Vzz; V3's d orbitals hold 4.03 electrons, and dxy + dx²−y² − (dxz + dyz)/2 − dz² is +0.04, with z along the axis of Vzz. These counts move charge from anions to cations, so they compare only between sites with like neighbours, and to about 0.03 electron. A positive imbalance makes Vzz more positive, but uneven p orbitals, which aren't counted, often outweigh it.", "At Mo, Ge1 and Ge2, a coarser mesh of k-points may change the gradient by up to a quarter, or by 0.04 × 10²¹ V/m² where it is small.", "Where the asymmetry is near 1, Vzz's sign and axis say little."]}, "run_times": {"this_property": ["r²SCAN single point with electric field gradients, 2 runs (16 atoms): 16 s (448 k-points) and 22 s (900 k-points) on 16 vCPUs (AMD EPYC).", "r²SCAN single point (16 atoms, 448 k-points): 24 s on 16 vCPUs (AMD EPYC).", "Together these used 17 vCPU-minutes."]}}